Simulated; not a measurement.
{"formula": "Y3AlO6", "space_group": "Cmc2_1", "property": "orbital make-up of the electronic states", "method": {"name": "r²SCAN, with Löwdin's projections of the states", "program": "our DFT code", "known_error": "In our tests on 61 crystals, our DFT code and VASP agreed within 0.05 eV on a centre and 1 point on a share nine times in ten, but another choice of orbitals often changes a share by 10 to 60% of itself, and typically moves a centre by 0.1 eV, or by 0.3 for an early metal's d and 0.7 for a metal's p."}, "notes": ["Our DFT code projects the states on free atoms' orbitals, made orthogonal by Löwdin's method, and our own script averages over energy, so counts and shares are approximate.", "A shell's centre is the mean energy of the middle 80% of its filled states, over all its element's atoms, and its marks are the means around their 10% and 90% points. Its count includes its share of the bonds, so a formally empty shell has one too.", "What a shell has below the lowest energy that is counted, as in the 2s bands of N, O and F, is left out, so its count can be short.", "Energies are from the valence-band top, and states are counted down to −12 eV. A shell may have gaps between its marks, so its centre is a mean and needn't be a level. Weight in a distant band can pull a mark far out, and the centre too.", "The shares of the highest filled and the lowest empty state are means over any states that are degenerate with them. Those within 0.3 eV can differ, since a flatter band nearby can outweigh that state.", "The rest of the states lies in shells that aren't named, such as most elements' outer s, or in no orbital, as between the atoms. At the lowest empty state it is so large that the named shells are a poor description. Most metals' empty p shells aren't projected on, so their neighbours' counts and shares take in part of that weight.", "The d shell of Y is wide enough to take in part of the neighbours' states, so its weight in the filled states can be too high.", "The remaining notes are on the crystal's structure and ground state.", "The gap in r²SCAN is typically 20 to 30% too narrow, by our tests."], "caution": "The crystal's structure or ground state is in some doubt; see the notes after the results.", "values": {"filled_shells": {"Y 4d": {"electrons_per_atom": 1.2, "centre_eV": -2.35, "lower_mark_eV": -3.7, "upper_mark_eV": -1.0}, "Al 3p": {"electrons_per_atom": 0.7, "centre_eV": -3.03, "lower_mark_eV": -3.8, "upper_mark_eV": -1.6}, "O 2p": {"electrons_per_atom": 5.0, "centre_eV": -1.84, "lower_mark_eV": -3.5, "upper_mark_eV": -0.6}}, "shares_within_0.3_eV_of_the_valence_band_top_percent": {"O 2p": 93, "Y 4d": 5, "the rest": 2}, "shares_within_0.3_eV_of_the_conduction_band_bottom_percent": {"Y 4d": 71, "O 2p": 11, "Al 3p": 4, "the rest": 14}, "shares_of_the_highest_filled_state_percent": {"O 2p": 95, "Y 4d": 3, "the rest": 2}, "shares_of_the_lowest_empty_state_percent": {"Y 4d": 20, "O 2p": 7, "Al 3p": 2, "the rest": 71}}, "structure": {"cell": {"a": 8.818, "b": 11.051, "c": 5.354}, "sites": [["Y", "4a", 0, 0.1032, 0], ["Y", "8b", 0.1927, 0.394, 0.0447], ["Al", "4a", 0, 0.3056, 0.5815], ["O", "4a", 0, 0.2864, 0.254], ["O", "4a", 0, 0.4548, 0.7069], ["O", "8b", 0.1531, 0.238, 0.7454], ["O", "8b", 0.1605, 0.0158, 0.2738]], "relaxed_in": "r²SCAN", "starting_structure": "a calculated one from the Materials Project"}, "ground_state": {"method": "r²SCAN", "program": "our DFT code", "energy_above_hull_meV_per_atom": 15, "magnetic_order": "none"}, "notes_on_the_results": {"notes": ["The remaining notes are on the crystal's structure and ground state.", "Learned potentials relaxed some other structures of this formula and put them higher, and DFT didn't calculate them, so one may still be lower."]}, "run_times": {"this_property": ["Our DFT code, r²SCAN single point with density of states (20 atoms, 80 k-points, 704-point k-mesh for the density of states): 67 s on 16 vCPUs (AMD EPYC)."]}}